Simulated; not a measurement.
{"formula": "PdCrO2", "space_group": "R-3m", "property": "relaxed structure and ground state", "method": {"name": "r²SCAN0", "program": "dft", "in_general": "The crystal is relaxed with density functional theory in a plane-wave PAW code, using r²SCAN0, a hybrid of r²SCAN with a quarter of exact exchange, with spin. DFT starts from a learned potential's guess (PET-MAD or PET-OMat) where that lies near the starting structure, and from the starting structure too where the guess goes far. A few collinear magnetic orders are tried wherever a moment survives, and the relaxation keeps the starting symmetry unless such an order lowers it. All this is at 0 K, for perfectly ordered crystals, without zero-point energy, spin–orbit coupling, a Hubbard U or long-range dispersion forces. Here r²SCAN relaxes each crystal first and searches its magnetic orders. r²SCAN0 then relaxes it again on a coarser k-mesh, and its energy is corrected to the usual mesh by the change that r²SCAN shows between the two. In HSE06, where we tested it, that leaves an error of about 2 meV per atom in an insulator, and up to 20 in a metal. Where both functionals give a crystal no moments and a gap of over 0.15 eV, and r²SCAN shows that the coarser mesh displaces its structure, that is corrected in the same way."}, "notes": ["r²SCAN0 began from r²SCAN's result, and ran on a coarser k-mesh. Its energy is corrected to the usual mesh by the change that r²SCAN shows between the two, which in a metal leaves it uncertain by 5 to 20 meV per atom."], "caution": "Some of these results are doubtful; see the notes after them.", "structure": {"cell": {"a": 2.925, "c": 17.943}, "sites": [["Pd", "3a", 0, 0, 0], ["Cr", "3b", 0, 0, 0.5], ["O", "6c", 0, 0, 0.1108]], "relaxed_in": "r²SCAN0", "starting_structure": "a calculated one from the Materials Project", "before_relaxation": {"space_group": "R-3m", "cell": {"a": 2.944, "c": 18.058}, "sites": [["Pd", "3a", 0, 0, 0], ["Cr", "3b", 0, 0, 0.5], ["O", "6c", 0, 0, 0.1113]]}}, "values": {"volume_Å3_per_atom": 11.08, "density_g_per_cm3": 7.14, "formation_energy_eV_per_atom": -1.833, "band_gap_eV": 0.0, "magnetic_order": "antiferromagnetic", "net_spin_moment_μB_per_formula_unit": 0.0, "largest_atomic_spin_moment_μB": 2.44}, "notes_on_the_results": {"notes": ["Relaxed PdCrO₂: space group R-3m, 4 atoms in the primitive cell, 11.08 Å³ per atom, 7.14 g/cm³", "Neighbours: Pd has 2 O at 1.99 Å (180° apart) and 6 Pd at 2.93 Å. Cr has 6 O at 1.96 Å [CrO₆ octahedron, angles 84 to 96°]. O has 3 Cr at 1.96 Å and 1 Pd at 1.99 Å. The shortest Cr–Cr distance is 2.93 Å and Pd–Cr 3.43 Å.", "Formation energy: −1.833 eV per atom, from fcc Pd (space group Fm-3m, ferromagnetic in the lowest state that our search found in r²SCAN0, unlike the real metal), antiferromagnetic bcc Cr (space group Im-3m) and O₂ molecules.", "Magnetism: undecided, since r²SCAN0 can't rank its best parallel and opposed orders. The results here are for the one that is antiferromagnetic, with no net moment. Spins are opposed in 2/3 of the Cr–Cr pairs at 2.93 Å. The spins form (110) layers 1.5 Å apart, two up and two down. The moments within atomic spheres, whose radii are about 0.4 of each atom's shortest bond and so grow with it, are Cr ±2.44 μB. r²SCAN searched the magnetic orders from 11 collinear starts, and its best with opposed spins was then relaxed in r²SCAN0, as were parallel spins. In r²SCAN0 it lies 13.1 meV per Cr below them, give or take 80 on these k-meshes, which is too little to rank them. The order that can't be ranked against this one has a net moment. In r²SCAN itself, the best order with opposed spins lies 38 meV per Cr below parallel spins.", "This order strains the crystal by up to 0.4% and shifts atoms by up to 0.01 Å, which is averaged out in the structure above.", "r²SCAN had relaxed the crystal to 11.16 Å³ per atom.", "Band gap (r²SCAN0): none, so it is a metal. The run keeps the crystal's symmetry, so it would miss a gap that needs orbitals or charges to order."]}, "run_times": {"this_calculation": ["r²SCAN single point, 16 runs: from 3 s (4 atoms, 400 k-points, light settings) to 45 s (16 atoms, 400 k-points, spin-polarised, light settings) on 4 vCPUs, summing to 3.4 min.", "r²SCAN single point, 2 runs (16 atoms, 1,568 k-points, spin-polarised): 4 to 5 s each on one H100 GPU.", "r²SCAN single point, 3 runs (spin-polarised): from 7 s (16 atoms, 200 k-points) to 12 s (16 atoms, 490 k-points) on 16 vCPUs (AMD EPYC), summing to 28 s.", "r²SCAN relaxation, 5 runs (spin-polarised): from 11 s (4 atoms, 1,024 k-points, 6 steps) to 82 s (4 atoms, 6,125 k-points, 6 steps) on 4 vCPUs, summing to 3.6 min.", "r²SCAN relaxation (16 atoms, 1,568 k-points, spin-polarised, 5 steps): 1.7 min on 16 vCPUs (Intel Xeon).", "r²SCAN+U single point, 11 runs (spin-polarised): from 4 s (4 atoms, 256 k-points) to 10 s (8 atoms, 200 k-points, light settings) on 4 vCPUs (AMD EPYC), summing to 74 s.", "r²SCAN+U single point, 9 runs (spin-polarised): from 5 s (16 atoms, 128 k-points, light settings) to 82 s (16 atoms, 1,568 k-points) on 16 vCPUs (AMD EPYC), summing to 3.5 min.", "r²SCAN+U search for the lowest filling of the orbitals, 2 runs (spin-polarised, light settings): 3 s (4 atoms, 50 k-points) and 9 s (16 atoms, 18 k-points) on 4 vCPUs (AMD EPYC).", "r²SCAN+U single point (4 atoms, 400 k-points, light settings): 2 s on 4 vCPUs (AMD EPYC).", "r²SCAN0 single point, 2 runs (16 atoms, 200 k-points, spin-polarised): 6.6 to 6.8 min each on 32 vCPUs (AMD EPYC).", "r²SCAN0 single point, 2 runs (4 atoms, 800 k-points, spin-polarised): 1.8 to 2.2 min each on 16 vCPUs.", "PBEsol+U single point, 12 runs (spin-polarised): from 3 s (4 atoms, 50 k-points) to 14 s (16 atoms, 20 k-points) on 4 vCPUs, summing to 70 s.", "PBEsol+U search for the lowest filling of the orbitals, 2 runs (spin-polarised, light settings): 1 s (4 atoms, 50 k-points) and 76 s (16 atoms, 20 k-points) on 4 vCPUs (AMD EPYC).", "r²SCAN0 relaxation (16 atoms, 200 k-points, spin-polarised, 5 steps): 16 min on 32 vCPUs (AMD EPYC).", "r²SCAN0 relaxation (4 atoms, 800 k-points, spin-polarised, 6 steps): 4.7 min on 16 vCPUs (AMD EPYC).", "Together these used 20 vCPU-hours and 10 s of an H100."]}}